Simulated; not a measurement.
{"formula": "Y2HfO5", "space_group": "Cmcm", "property": "surface energy and band edges", "of": {"face": "(1 1 0)", "termination": "2 O, with O at 0.10 Å beneath it as cut"}, "method": {"name": "r²SCAN on a slab, with HSE06 for the band edges that are marked so", "program": "dft", "known_error": "In our tests on ten faces, ionisation energies were on average 0.4 eV off in HSE06 and 0.8 in r²SCAN, and up to 1.1 and 1.7 too low (MgO), and seven faces' affinities 0.3 and 0.4 eV off on average, and up to 0.9 and 1.2; the surface energy is untested."}, "notes": ["The band edges are the crystal's own, and leave out the face's states in the gap.", "The cut breaks 6.2 Y–O (2.20 Å) and 3.1 Hf–O (2.15 Å) bonds per nm², for the two new faces together.", "The slab is bare and stoichiometric. A learned potential (PET-OMat) chose its cut and starting positions, from which r²SCAN relaxed it, with its middle held. A reconstruction may have been missed.", "The values leave out spin–orbit coupling.", "The remaining notes are on the crystal's structure and ground state.", "The gap in r²SCAN is typically 20 to 30% too narrow, by our tests."], "caution": "Some of these results are doubtful; see the notes after them.", "values": {"surface_energy_J_per_m2": 0.9, "ionisation_energy_eV": 6.13, "electron_affinity_eV": 1.39, "ionisation_energy_hse06_eV": 6.85, "electron_affinity_hse06_eV": 1.06, "gap_at_face_eV": 4.43, "filled_surface_states_above_valence_top_eV": 0.31, "tensile_surface_stress_averaged_over_directions_N_per_m": 1.1, "outer_atoms_move_out_from_slab_middle_A": {"O": -0.02}}, "structure": {"cell": {"a": 4.091, "b": 11.187, "c": 10.835}, "sites": [["Y", "8f", 0, 0.1395, 0.0662], ["Hf", "4c", 0, 0.8232, 0.25], ["O", "4c", 0, 0.2654, 0.25], ["O", "8f", 0, 0.0486, 0.6191], ["O", "8f", 0, 0.2909, 0.5875]], "relaxed_in": "r²SCAN", "starting_structure": "a calculated one from the Materials Project", "slab": {"atoms": 80, "thickness_A": 19.2, "surface_cell": {"a": 5.96, "b": 10.83, "gamma": 90.0}}}, "ground_state": {"method": "r²SCAN", "program": "dft", "energy_above_hull_meV_per_atom": 50, "magnetic_order": "none"}, "notes_on_the_results": {"notes": ["The surface stress isn't converged with thickness: a thinner slab gives 0.8 N/m.", "The remaining notes are on the crystal's structure and ground state.", "Another structure of this formula, one from the Materials Project in space group Pnma, lies 18 meV per atom below the crystal."]}, "run_times": {"this_property": ["The learned potential PET-OMat, first guess at the structure, which DFT may not use (16 atoms): 7 s on 4 vCPUs (AMD EPYC).", "The learned potential PET-OMat, screening and relaxations of candidate slabs, 3 runs (at most 128 atoms): from 38 s (1 face) to 8.7 min (15 faces) on 16 vCPUs, summing to 10 min.", "r²SCAN relaxation in a fixed cell (48 atoms, 6 k-points, cell with vacuum, 5 steps): 62 s on 4 vCPUs (Intel Xeon 6975P-C).", "r²SCAN single point, 3 runs: from 8 s (16 atoms, 48 k-points) to 1.7 min (48 atoms, 8 k-points, cell with vacuum) on 4 vCPUs, summing to 2.0 min.", "r²SCAN relaxation in a fixed cell, 5 runs (cell with vacuum): from 9 s (16 atoms, 16 k-points, 7 steps) to 70 s (128 atoms, 4 k-points, 5 steps) on 16 vCPUs (AMD EPYC), summing to 3.2 min.", "r²SCAN single point, 6 runs (cell with vacuum): from 14 s (48 atoms, 6 k-points) to 48 s (128 atoms, 4 k-points) on 16 vCPUs, summing to 2.7 min.", "r²SCAN single point, 3 runs (16 atoms): from 8 s (9 k-points, cell with vacuum) to 13 s (25 k-points, cell with vacuum) on 4 vCPUs (AMD EPYC), summing to 33 s.", "r²SCAN single point with band energies, 3 runs (cell with vacuum): from 25 s (32 atoms, 25 k-points, bands at 43 k-points) to 2.0 min (128 atoms, 4 k-points, bands at 12 k-points) on 16 vCPUs (AMD EPYC), summing to 3.6 min.", "r²SCAN single point with band energies, 2 runs (16 atoms, bands at 1 k-point): 8 s (24 k-points) and 9 s (30 k-points) on 4 vCPUs (AMD EPYC).", "HSE06 single point (16 atoms, 24 k-points): 8 s on 16 vCPUs (AMD EPYC).", "HSE06 single point, 3 runs (cell with vacuum): from 19 s (16 atoms, 9 k-points) to 3.1 min (80 atoms, 4 k-points) on 16 vCPUs (AMD EPYC), summing to 5.0 min.", "Together these used 6.9 vCPU-hours.", "These runs were for 3 cuts of its faces together."]}}